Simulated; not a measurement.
{"formula": "Fe2O(PO4)", "space_group": "Pnma", "property": "magnetic ground state among collinear orders", "method": {"name": "r²SCAN+U (U = 2.5 eV on Fe)", "program": "dft", "known_error": "On oxides and halides with a U in our tests, it told rightly whether a magnet has a net moment or is an antiferromagnet in 158 of 184, missed measured ordered moments by 0.3 μB on average, and gave an order to 10 of 11 that really have none. Its competing phases and elements may have used any of our builds. Put on one zero, their energies agreed within 0.13 meV per atom in nine of ten, but about one magnetic run in fifty ended in another state."}, "notes": ["The moments are spins alone, and a site's is that within a sphere whose radius is about 0.4 of its atom's shortest bond.", "A label such as Fe1 counts that element's sites, in the structure's order.", "In our tests on oxides, the gap in r²SCAN with a U missed measured ones by 0.5 eV on average, and was about as often too wide as too narrow."], "caution": "Some of these results are doubtful; see the notes after them.", "values": {"magnetic_order": "antiferromagnetic", "kind_of_order_is_decided_in_this_method": true, "net_moment_μB_per_formula_unit": 0.0, "site_moments_μB": {"Fe1": [3.42, -3.42], "Fe2": [3.89, -3.89], "O1": [0.09, -0.09], "O2": [0.06, -0.06], "O3": [0.04, -0.04], "O4": [0.09, -0.09]}, "list_of_orders": [{"order": "the ground state's order (spins opposed in none of the Fe1–Fe2 pairs at 2.91 Å, all at 3.44 Å, all of the Fe2–Fe2 pairs at 3.75 Å and all of the Fe1–Fe1 pairs at 5.27 Å)", "energy_meV_per_magnetic_atom": -76}, {"order": "spins opposed in 1/4 of the Fe1–Fe2 pairs at 2.91 Å, 3/4 at 3.44 Å, all of the Fe2–Fe2 pairs at 3.75 Å and half of the Fe1–Fe1 pairs at 5.27 Å", "energy_meV_per_magnetic_atom": -62}, {"order": "spins opposed in half of the Fe1–Fe2 pairs at 2.91 Å, half at 3.44 Å, all of the Fe2–Fe2 pairs at 3.75 Å and none of the Fe1–Fe1 pairs at 5.27 Å", "energy_meV_per_magnetic_atom": -50}, {"order": "spins opposed in all of the Fe1–Fe2 pairs at 2.91 Å, all at 3.44 Å, none of the Fe2–Fe2 pairs at 3.75 Å and none of the Fe1–Fe1 pairs at 5.27 Å", "energy_meV_per_magnetic_atom": -40}, {"order": "parallel spins", "energy_meV_per_magnetic_atom": 0}]}, "structure": {"cell": {"a": 7.473, "b": 6.427, "c": 7.461}, "sites": [["Fe", "4a", 0, 0, 0], ["Fe", "4c", 0.1612, 0.25, 0.2883], ["P", "4c", 0.3782, 0.25, 0.8726], ["O", "4c", 0.0509, 0.25, 0.5211], ["O", "4c", 0.213, 0.25, 0.9983], ["O", "4c", 0.4019, 0.25, 0.3629], ["O", "8d", 0.1328, 0.5583, 0.249]], "relaxed_in": "r²SCAN+U (U = 2.5 eV on Fe)", "starting_structure": "a calculated one from the Open Quantum Materials Database"}, "measured": ["The measured magnetic order is antiferromagnetic, in a C-type pattern (quoted by Zhang et al., arXiv:2310.13271, 2023).", "The measured ordered moment of its Fe atoms is 4.22 μB, the larger of two iron sites, at 12.1 K (quoted by Guo et al., arXiv:2207.07592, 2022).", "A real order can be non-collinear, or repeat over a longer distance than any of the few arrangements that are calculated.", "An ordered moment that is measured by neutrons includes the orbital part, and in an antiferromagnet is lowered by zero-point fluctuations of the spins, while a calculated one is the spin within a sphere."], "ground_state": {"method": "r²SCAN+U", "program": "dft", "energy_above_hull_meV_per_atom": 1}, "notes_on_the_results": {"notes": ["By their coarse meshes of k-points, the list's energies can be several meV off.", "Spins are parallel out to 3.21 Å, and opposed in all of the Fe1–Fe2 pairs at 3.39 Å and in all of the Fe2–Fe2 pairs at 3.78 Å. The spins form (100) layers 1.3 Å apart, three up and three down.", "This is the lowest state found from 39 collinear starts. The list's distances and energies, per Fe, are from rougher runs with fewer k-points, on the structure relaxed from parallel spins. With the two compared states relaxed and with the full k-points, this state lies 81 meV per Fe below parallel spins. The list leaves out further states, from −50 up.", "The electrons with a U may settle in several states, and this is the lowest that a search found in this cell."]}}